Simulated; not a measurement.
{"formula": "TlIO3", "space_group": "R3m", "property": "phonon spectrum", "method": {"name": "harmonic phonons by finite displacements in r²SCAN", "program": "The DFT code for the forces and phonopy 4.13 for the interpolation, with our own scripts for the force constants and sums", "known_error": "In our tests of r²SCAN on insulators without moments, the highest optical frequency at Γ, without any longitudinal shift, was typically 1.3% from the measured one (91 crystals) and the entropy at 298 K 1.2% (62), with nine in ten within about 6 and 4%, but one soft polar mode was 30% too low."}, "notes": ["The force constants are from frozen waves at 8 distinct wavevectors, on a superlattice that is at least 15 Å across.", "The LO–TO splitting is from Born charges and ε∞ found by perturbation theory with r²SCAN.", "The optical frequencies at Γ are without the shift of the longitudinal modes.", "The sums over the modes are given whether or not the crystal survives to each temperature, and leave out anharmonicity and thermal expansion.", "An instability between the calculated wavevectors could be missed, as could a weak one to a uniform strain.", "The Debye temperature is that of a Debye spectrum with the same mean frequency, and can lie far from the usual one, which rests on the sound waves.", "The dispersion's lines are in the reciprocal axes of the conventional cell, and run from Γ up to the wave that doubles the primitive cell. A point with * is interpolated, which is least sure for the lowest branches, and can make a real mode imaginary. At ζ = 0 the longitudinal modes have their shift for that direction.", "Wavevectors q are in the reciprocal axes of the conventional cell.", "The vibrations are calculated without spin–orbit coupling, which can shift them with such heavy atoms.", "The remaining notes are on the crystal's structure and ground state.", "The gap in r²SCAN is typically 20 to 30% too narrow, by our tests.", "With spin–orbit coupling a gap in r²SCAN is usually too narrow, so it needn't be nearer the real one than the gap without."], "structure": {"cell": {"a": 6.311, "c": 8.069}, "sites": [["Tl", "3a", 0, 0, 0], ["I", "3a", 0, 0, 0.4894], ["O", "9b", 0.186, 0.814, 0.2609]], "relaxed_in": "r²SCAN", "starting_structure": "a calculated one from the Materials Project"}, "values": {"has_imaginary_modes": false, "highest_frequency_cm-1": 789, "optical_frequencies_at_gamma_cm-1": [42, 42, 53, 117, 141, 141, 282, 282, 324, 703, 703, 748], "highest_longitudinal_frequency_at_gamma_cm-1": 787, "frequencies_at_zone_boundary_cm-1": {"q = (0, 1/2, 1)": [25, 32, 36, 40, 60, 81, 93, 145, 158, 300, 312, 347, 714, 742, 785], "q = (1/2, 0, 1/2)": [29, 31, 55, 58, 60, 104, 109, 154, 169, 286, 296, 349, 703, 731, 788], "q = (0, 0, 3/2)": [36, 36, 36, 43, 55, 55, 128, 144, 144, 296, 296, 346, 746, 746, 786]}, "dispersion_cm-1": {"(ζ, 0, 0)": {"ζ = 0": [0, 0, 0, 42, 53, 81, 117, 141, 163, 282, 297, 324, 703, 748, 787], "ζ = 3/8*": [27, 29, 49, 54, 65, 88, 111, 142, 160, 286, 303, 337, 711, 744, 787], "ζ = 3/4": [32, 35, 39, 68, 70, 83, 101, 141, 153, 292, 300, 353, 727, 740, 784], "ζ = 9/8*": [31, 33, 42, 55, 70, 71, 109, 144, 147, 294, 296, 356, 730, 738, 784], "ζ = 3/2": [25, 32, 36, 40, 60, 81, 93, 145, 158, 300, 312, 347, 714, 742, 785]}, "(ζ, ζ, 0)": {"ζ = 0": [0, 0, 0, 42, 53, 81, 117, 141, 163, 282, 297, 324, 703, 748, 787], "ζ = 1/6*": [23, 25, 41, 51, 58, 83, 115, 142, 163, 285, 302, 332, 707, 746, 787], "ζ = 1/4": [29, 31, 47, 54, 74, 86, 109, 142, 157, 288, 305, 339, 710, 745, 787], "ζ = 1/3*": [31, 35, 42, 59, 76, 92, 100, 141, 154, 293, 309, 345, 712, 744, 786], "ζ = 1/2": [25, 32, 36, 40, 60, 81, 93, 145, 158, 300, 312, 347, 714, 742, 785]}, "(0, 0, ζ)": {"ζ = 0": [0, 0, 0, 42, 42, 78, 117, 141, 141, 282, 282, 376, 703, 703, 768], "ζ = 3/8*": [21, 21, 38, 48, 48, 79, 110, 141, 141, 286, 286, 374, 709, 709, 771], "ζ = 3/4*": [30, 30, 45, 61, 61, 89, 99, 142, 142, 292, 292, 366, 724, 724, 780], "ζ = 9/8*": [34, 34, 42, 58, 61, 61, 121, 143, 143, 295, 295, 352, 739, 739, 785], "ζ = 3/2": [36, 36, 36, 43, 55, 55, 128, 144, 144, 296, 296, 346, 746, 746, 786]}}, "density_of_states": {"bin_width_cm-1": 40, "percent_of_modes": [15, 19, 12, 12, 2, 0, 0, 13, 6, 0, 0, 0, 0, 0, 0, 0, 0, 4, 9, 7]}, "mean_frequency_cm-1": 260, "mean_frequency_by_element_cm-1": {"Tl": 39, "I": 192, "O": 356}, "debye_temperature_of_the_mean_frequency_K": 498, "widest_gap_cm-1": 327, "branch_groups": [{"branches": 7, "range_cm-1": [0, 128], "kinetic_energy_percent": {"Tl": 42, "O": 34, "I": 24}}, {"branches": 2, "range_cm-1": [136, 169], "kinetic_energy_percent": {"O": 64, "I": 34}}, {"branches": 2, "range_cm-1": [282, 316], "kinetic_energy_percent": {"O": 92}}, {"branches": 1, "range_cm-1": [324, 376], "kinetic_energy_percent": {"O": 84, "I": 15}}, {"branches": 2, "range_cm-1": [703, 748], "kinetic_energy_percent": {"O": 87, "I": 13}}, {"branches": 1, "range_cm-1": [768, 789], "kinetic_energy_percent": {"O": 91}}], "zero_point_energy_meV_per_atom": 48.3, "vibrational_free_energy_meV_per_atom": {"50 K": 47, "100 K": 40, "200 K": 16, "298 K": -17, "600 K": -156, "1000 K": -398}, "vibrational_entropy_J_per_K_mol_atoms": {"50 K": 8.4, "100 K": 16.9, "200 K": 28.2, "298 K": 36.1, "600 K": 51.7, "1000 K": 63.9}, "isochoric_heat_capacity_J_per_K_mol_atoms": {"50 K": 10.0, "100 K": 14.3, "200 K": 18.5, "298 K": 20.7, "600 K": 23.5, "1000 K": 24.4}, "isochoric_specific_heat_at_298_K_J_per_g_K": 0.273, "mean_on_site_force_constant_N_per_m": {"Tl": 23, "I": 614, "O": 188}, "rms_displacement_along_one_axis_at_298_K_Å": {"Tl": 0.177, "I": 0.108, "O": 0.188}, "rms_displacement_along_one_axis_at_0_K_Å": {"Tl": 0.049, "I": 0.038, "O": 0.081}, "rms_displacement_by_axis_at_298_K_Å": {"Tl": {"c": 0.17, "perpendicular to c": 0.181}, "I": {"c": 0.106, "perpendicular to c": 0.109}, "O": {"c": 0.179, "perpendicular to c": 0.192}}}, "measured": ["Measured: standard entropy 176.6 J/(mol K), or 35.31 J/(K·mol of atoms) (298.15 K, evaluated thermochemical data).", "Measured: standard entropy 176.6 J/(mol K) (298.15 K, evaluated thermochemical data)."], "ground_state": {"method": "r²SCAN", "program": "dft", "energy_above_hull_meV_per_atom": 0, "magnetic_order": "none"}, "notes_on_the_results": {"notes": ["The zone's boundary is listed only where a wave doubles the cell. The softest mode there has 63% of its kinetic energy on Tl and 29% on O, and moves the atoms mostly perpendicular to c. O moves furthest."]}, "run_times": {"this_property": ["r²SCAN single point, 31 runs: from 10 s (5 atoms, 256 k-points) to 31 s (10 atoms, 128 k-points) on 4 vCPUs (AMD EPYC), summing to 11 min.", "r²SCAN single point, 34 runs (20 atoms, 64 k-points): 11 to 20 s each on 16 vCPUs (AMD EPYC), summing to 9.0 min.", "r²SCAN DFPT permittivity and Born charges with their ground state (5 atoms, 108 k-points, further k-points of its own for the field's response): 15 s on 4 vCPUs (AMD EPYC).", "phonopy, phonon spectrum and thermal properties from given force constants (5 atoms): 2 s on 4 vCPUs (AMD EPYC).", "phonopy, phonon density of states from given force constants (5 atoms): 2 s on 4 vCPUs (AMD EPYC).", "phonopy, phonon dispersion from given force constants (5 atoms): 2 s on 4 vCPUs (AMD EPYC).", "Together these used 3.2 vCPU-hours."]}}